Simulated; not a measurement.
{"formula": "Bi12TiO20", "space_group": "I23", "property": "the elastic constants, and the bulk, shear and Young's moduli", "method": {"name": "small strains, starting from the crystal as relaxed in r²SCAN+rVV10", "program": "our DFT code", "run_in": "r²SCAN+rVV10", "as_run": ["Our DFT code strained the relaxed crystal, in r²SCAN+rVV10."], "in_general": "The cell is strained slightly along each independent direction, its atoms are relaxed, and the elastic constants are read from the stresses, in the ground state's own method and magnetic order. The moduli are Hill's means for a dense polycrystal at 0 K. They say how a perfect crystal gives at first, and nothing of when it yields or breaks. Our DFT code, VASP or ABINIT gives the forces and stresses, and our own scripts fit the constants to them. Outside our DFT code they also relax the atoms, and they correct VASP's stress for its cutoff."}, "notes": ["Our DFT code strained the relaxed crystal, in r²SCAN+rVV10."], "structure": {"cell": {"a": 10.138}, "sites": [["Bi", "24f", 0.0148, 0.1759, 0.3195], ["Ti", "2a", 0, 0, 0], ["O", "8c", 0.1932, 0.1932, 0.1932], ["O", "8c", 0.3961, 0.3961, 0.3961], ["O", "24f", 0.0126, 0.3665, 0.7512]], "relaxed_in": "r²SCAN+rVV10", "starting_structure": "a calculated one from the Materials Project"}, "values": {"bulk_modulus_in_GPa": 67, "shear_modulus_in_GPa": 36, "Young's_modulus_in_GPa": 91}, "notes_on_the_results": {"notes": ["Elastic constants in GPa (atoms relaxed under strains of about 1%): C₁₁ = 139, C₁₂ = 31.7, C₄₄ = 27.1.", "A polycrystal, by Hill's mean: bulk modulus 67.5 GPa, shear modulus 35.7 GPa, Young's modulus 91.1 GPa, Poisson's ratio 0.28."]}, "run_times": {"this_calculation": ["Our DFT code, r²SCAN+rVV10 relaxation in a fixed cell for the elastic constants, 3 runs (33 atoms, 32 k-points): from 16 s (1 step) to 4.1 min (8 steps) on 16 vCPUs, summing to 7.3 min."]}}